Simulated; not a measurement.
{"defect": "a vacancy of N", "passivant": "2 H", "place": "1.4 Å into the amorphous Si₃N₄ from interface 2, the N face, (000-1), of Al₀.₂₅Ga₀.₇₅N under Si₃N₄", "stack": "Si₃N₄ on the polar faces of Al₀.₂₅Ga₀.₇₅N", "series": ["the passivants of one N vacancy (at N274, a vacancy of N) in a stack of Si₃N₄ on the polar faces of Al₀.₂₅Ga₀.₇₅N, by the passivant", "2 H, at the vacancy that N274 leaves in a stack of Si₃N₄ on the polar faces of Al₀.₂₅Ga₀.₇₅N, and in stacks of the same bonding, by the channel's share of Al"], "model": "The clean cell has 292 atoms and is 11.5 × 11.5 Å in the plane. It repeats 12 Å of Al₀.₂₅Ga₀.₇₅N and 11 Å of amorphous Si₃N₄, with no vacuum. In the plane the Al₀.₂₅Ga₀.₇₅N has r²SCAN's lattice constant of GaN (a = 3.184 Å). About a quarter of each plane's cations are Al, at random, but its band edges are an ordered alloy's. The film is one small network of about 3.0 g/cm³, which stands in for the glass. 10% of its atoms are H, which its band edges and permittivity leave out. Interface 1 has ten Ga–N and three Al–N bonds to the film. Interface 2 has seven N–Si bonds to the film, with three threefold N atoms left unbonded to it. Both faces' bonding was chosen by counting electrons, to fill every bond and to offset the crystal's polarisation. In r²SCAN the highest filled level, which lies mostly on N in the film, is 0.5 eV over the channel's valence edge. The cell has one twofold N atom, five fourfold N atoms and one fivefold Si atom. The cell has the bonds of a model of Si₃N₄ on the polar faces of GaN. That is one of 48 networks that were annealed by switching bonds under a model of springs, with 21 H atoms on chosen sorts of site. The learned potential PET-MAD relaxed the lowest, and r²SCAN chose among eight for a low energy, a clean gap, a small field in the channel and a usual density. The cell was aged until 47 anneals and pushes with PET-MAD proposed nothing that r²SCAN put 0.01 eV lower. r²SCAN then relaxed its atoms and its period. A real interface has many local structures, and this is only one.", "method": "Plane-wave PAW DFT in our DFT code, with waves that fade out about a cutoff of 510 eV and end at 561, the one k-point (¼, ¼, ¼) and 0.01 eV of Gaussian smearing. The meta-GGA r²SCAN and the screened hybrid HSE06 each relaxed all the atoms, at a fixed lattice. The learned potential PET-MAD, which knows no charge, relaxed 72 starts of the bare defect and 102 with the passivant, and proposed their forms. Rough neutral single points, and then the relaxed states' orbitals, suggested which charges could be stable with the Fermi level between about 0.0 and 5.0 eV on HSE06's scale below. No charge past ±4 was tried, nor past ±2 in a cell that differs from the clean one only by an O atom or an added H. r²SCAN relaxed the likeliest forms, and any that were built by rule, with the charge +3, +2, +1, 0 or −1 when bare and +3, +2, +1 or 0 with the passivant. In each charge that the bare defect or the passivated one held, it also relaxed any new form among the lowest two that another learned potential found from those forms and 32 or more distortions. For the bare and the passivated defect that search had two rounds, whose starts and forms are counted together, repeats included. The second had more and other distortions, and handed up to twice as many forms to r²SCAN. The search also started again from lower forms that other searches of this cell had reached. The bare defect's new moves were then tried in the passivated cell too. After that, each cell was started from the other's stable states, with the passivant taken out or put in as ions. A state of the lone interstitial had counted only by a dangling bond that the defect had made further out, so its charge and those beside it then had two more rounds of the search from distortions. HSE06 relaxed the lowest of them, and further starts. Each charge's lowest state was then solved again with a free spin and a search for lower electronic states. A charge counts only if it stays at the defect, and its periodic images are removed by this study's own solution of Komsa and Pasquarello's model for layered dielectrics. The single points are only of the charges that HSE06 holds. So small a cell can't show a shallow level. A layer's band edges are calculated apart, in the same functional on a k-mesh, and lined up by the potential at its inner atoms. They are the bulk material's, and lack a thin layer's confinement, though a monolayer's are those of the lone sheet. A crystal's have r²SCAN's shift from spin–orbit coupling, which nothing else has, and a glass's lie in the tails of its bands. No energy has vibrations or temperature.", "known_errors": "Against 10 measured activation energies of H₂'s reaction with dangling bonds and of the H's loss, with zero-point terms, HSE06 was 0.35 eV off on average (16% of their size). That missed our marks, but beat predicting no change between like cases. The others' mean misses were: HISS 0.36 eV (17%), r²SCAN 0.39 eV (18%). At the Si and Ge of a channel, its barriers counted from H₂ in the gas were on average 0.33 eV too low (21%), and its energies to free an H atom 0.48 eV too high (18%). Some of the measured barriers count from H₂ dissolved in the oxide, which could move that first error by 0.1 eV (6%) either way. Those are all in Si, SiGe, SiC or SiO₂, and no other material's, passivant's or step's energy was checked. r²SCAN's anharmonic X–H stretches were on average 2.6% from 12 measured ones, some of them on free surfaces. That failed our check, as it did no better between like cases than predicting no change. Against 10 measured levels of dangling bonds at Si and SiC under SiO₂, HSE06 was 0.58 eV off on average (28% of the gap). That failed our check, as it did no better between like cases than predicting no change. On Si its +1/0 levels were on average 0.31 eV too low (28%), and its 0/−1 levels 0.13 eV too high (12%). On SiC those of a C adatom over a second-layer C, which may not be the measured centre, were 2.01 eV too high (62%). On the hollow site, which was tried afterwards, its +1/0 level was 0.43 eV too low (13%), and its 0/−1 level 0.92 eV too high (28%). Against 46 measured levels of main-group defects in bulk crystals, placed in the middle of such stacks' channels, HSE06 gave a value for 43, and was 0.13 eV off on average (7% of the gap). That missed our marks, but beat predicting no change between like cases. Against 24 measured levels of transition metals placed likewise, HSE06 was 0.18 eV off on average (13% of the gap). That passed our check. Against 9 measured levels in insulators, which are less surely assigned, HSE06 gave a value for 7, and was 0.54 eV off on average (8% of the insulator's calculated gap), mostly too low. That missed our marks, but beat predicting no change between like cases. Against 36 measured valence offsets at insulators, HSE06 was 0.73 eV off on average (36% of their size), mostly too low. That missed our marks, but beat predicting no change between like cases. HSE06's isotropic hyperfine couplings were a median of 22% from 9 measured ones. That missed our marks, but beat predicting no change between like cases. This stack's HSE06 barrier for holes from Al₀.₂₅Ga₀.₇₅N into amorphous Si₃N₄, at its (0001) face, is 0.83 eV (19% of the latter layer's calculated gap) under one laboratory's measurement. This stack's HSE06 barrier for electrons from Al₀.₂₅Ga₀.₇₅N into amorphous Si₃N₄, at its (0001) face, is 0.70 eV (94%) over one laboratory's measurement. At the nitride's K centre (a dangling bond on Si with three N behind it), HSE06 had the neutral's spin on that Si, as measured, at 6 of 6 sites, and the measured negative U at 2 of 6 sites (with no value at 1). The mean of its two levels was 1.22 eV too low (27% of the gap). This is no independent check. A 4×4 k-mesh moved r²SCAN's formation energies of seven defects by up to 0.03 eV (about 1%) in a stack on Si that is 12 Å wide, and a Si vacancy's by 0.18 eV (about 5%) in one of 11 Å. The search for forms had one round unless the method says two, and it can miss a lower one, above all in a glass. After one round, a harder search put some charge over 0.1 eV lower in r²SCAN in 18 of 70 random defects, by 0.55 eV on average (19% of those formation energies) and up to 1.3. After two, a third round did so in 8 of 50 others, by 0.47 eV on average (23% of those formation energies) and up to 1.0. A state with fewer than two unpaired electrons had our DFT code's light search for lower electronic states, and its standard one lowered none of 180 such states. In 139 defects, VASP's r²SCAN levels on the same structures differed by 0.02 eV on average (0.8% of the first layer's HSE06 gap). In 73 cases drawn at random, a wider search from another seed found a passivated form over 0.1 eV lower in r²SCAN for 21, by up to 3.44 eV (74% of its binding energy). In 69 cases, VASP's r²SCAN binding energy on the same structures differed by 0.03 eV on average (0.5%).", "notes": ["In HSE06's charge +3 the passivant has left the vacancy's neighbours, and bonds only to N5 and N259. That charge's energies and levels are those of the open vacancy with the passivant beside it.", "The lone interstitial: In HSE06's charge +1 it brings the new bond N245–H293. In HSE06's charge −1 it brings the new bonds H164–N175 and Si224–H293. In HSE06's charge 0 the defect's rebonding has left Si196 short of a bond, about 7 Å away and 0.7 Å into the amorphous Si₃N₄ from interface 2, the N face, (000-1), of Al₀.₂₅Ga₀.₇₅N under Si₃N₄. In HSE06's charge 0 the defect's rebonding has left Si224 short of a bond, about 4 Å away and 2.4 Å into the amorphous Si₃N₄ from interface 2, the N face, (000-1), of Al₀.₂₅Ga₀.₇₅N under Si₃N₄. In charge 0 an unpaired electron is centred there. A carrier on such an atom counts as staying at the defect, but the place given and the model of the images don't follow it there. In HSE06's charge −1 one of the stack's own H atoms has left its bond (N6–H164), which makes another defect. Its energy and levels include that reaction.", "In HSE06 the valence band of amorphous Si₃N₄ reaches into the gap of Al₀.₂₅Ga₀.₇₅N, to 0.55 eV, so a level or a Fermi level under that lies in that band.", "Bare: In r²SCAN charge −1 lies 0.52 eV lower, by its relaxation alone, once the defect has moved to a site nearby, which isn't counted here.", "Bare: At a level outside the gap of Al₀.₂₅Ga₀.₇₅N, one of the two charges would in time give its carrier to those bands. It stays at the defect here, since this thin cell's gap is wider or its own atoms hold it.", "With the passivant: In r²SCAN charge +3 lies 1.16 eV lower, by its relaxation alone, once the defect has moved to a site nearby, which isn't counted here.", "With the passivant: In charge +3 the atoms ended in different forms in HSE06 and r²SCAN, so part of their difference is one of structure.", "With the passivant: In HSE06's charge +2 the defect's rebonding has left Si226 short of a bond, about 5 Å away and 4.9 Å into the amorphous Si₃N₄ from interface 2, the N face, (000-1), of Al₀.₂₅Ga₀.₇₅N under Si₃N₄. A carrier on such an atom counts as staying at the defect, but the place given and the model of the images don't follow it there. ", "With the passivant: A level within about 1 eV of an edge of amorphous Si₃N₄ may be that of a carrier which the glass traps by itself, beside the defect.", "The interstitial H that some binding energies count from isn't at the named place in every charge. In HSE06 its charge −1 lies 3.3 Å into the amorphous Si₃N₄."], "conventions": "Edges, levels and orbitals count from each functional's own valence edge of Al₀.₂₅Ga₀.₇₅N, where that layer comes nearest to the bare defect, though a lone interstitial inside that layer counts from the edge at its own place. A built-in field makes that edge vary with depth, which moves any energy that changes the charge. A binding energy is what it takes to remove the passivant, and a reaction energy is negative where passivation gives energy off. An energy at an edge or at mid-gap has the Fermi level there in Al₀.₂₅Ga₀.₇₅N, and each defect in its lowest held charge. Atoms keep their numbers in the clean stack, added ones follow those, and z runs across the layers. Each near atom is at its periodic image nearest the defect, so a bond may cross the cell's edge. An IAO charge is an atom's charge in our DFT code's intrinsic atomic orbitals.", "band_edges_eV": {"HSE06": {"Al₀.₂₅Ga₀.₇₅N": {"valence": 0.0, "conduction": 3.72}, "amorphous Si₃N₄": {"valence": 0.55, "conduction": 4.99}}, "HISS": {"Al₀.₂₅Ga₀.₇₅N": {"valence": 0.0, "conduction": 4.6}, "amorphous Si₃N₄": {"valence": 0.5, "conduction": 5.78}}, "TASK": {"Al₀.₂₅Ga₀.₇₅N": {"valence": 0.0, "conduction": 3.68}, "amorphous Si₃N₄": {"valence": 0.63, "conduction": 5.15}}, "r²SCAN": {"Al₀.₂₅Ga₀.₇₅N": {"valence": 0.0, "conduction": 2.9}, "amorphous Si₃N₄": {"valence": 0.63, "conduction": 4.18}}, "G₀W₀ from HSE06, in the bulk crystal, on HSE06's scale, with no like correction to the defect's levels": {"known_error": "G₀W₀'s edges aren't shown to be better than the hybrids'. It has no vertex terms or vibrations, its gap of Si is 1.41 eV, or 26% over the 1.12 measured at room temperature, and a start from r²SCAN made seven crystals' gaps 6 to 15% narrower.", "Al₀.₂₅Ga₀.₇₅N": {"valence": -0.83, "conduction": 3.66}}}, "binding_energy_eV": {"against 2 free H atoms": {"with both in charge +1": {"HSE06": 6.18, "HISS": 6.42, "r²SCAN": 6.35}, "at the valence edge": {"HSE06": 8.68, "HISS": 9.32, "r²SCAN": 7.77}, "at mid-gap": {"HSE06": 6.18, "HISS": 6.42, "r²SCAN": 6.35}, "at the conduction edge": {"HSE06": 5.14, "HISS": 4.56, "r²SCAN": 5.61}}, "against 2 separate atoms of interstitial H, as found at one place 5.7 Å into the amorphous Si₃N₄": {"at the valence edge, where HSE06 gives that the charge +1": {"HSE06": -0.49, "r²SCAN": -0.41}, "at mid-gap, where HSE06 gives that the charge +1": {"HSE06": 0.73, "r²SCAN": 1.08}, "at the conduction edge, where HSE06 gives that the charge −1": {"r²SCAN": 0.0}}}, "reaction_energy_at_mid-gap_eV": {"exchanging atoms with H₂ molecules": {"HSE06": -1.65, "HISS": -1.89, "r²SCAN": -1.68}}, "effect on the gap of Al₀.₂₅Ga₀.₇₅N": {"bare, it has a deep level in the gap; with the passivant, it has a deep level in the gap, but in charge +3 the passivant has left the vacancy": ["HSE06", "HISS", "TASK", "r²SCAN"]}, "lowest_held_charges_as_the_Fermi_level_rises_through_that_gap": {"bare": {"HSE06": ["+1", "−1"], "HISS": ["+1", "−1"], "TASK": ["+1", "−1"], "r²SCAN": ["+1", "−1"]}, "passivated": {"HSE06": ["+3", "+1"], "HISS": ["+3", "+1"], "TASK": ["+3", "+1"], "r²SCAN": ["+3", "+1"]}}, "charge_transition_levels_eV": {"bare": {"+1/0, which are never the lowest together in HSE06": {"HSE06": 3.99, "HISS": 4.53, "TASK": 3.61, "r²SCAN": 3.21}, "+1/−1": {"HSE06": 3.2, "HISS": 3.68, "TASK": 2.78, "r²SCAN": 2.53}, "0/−1, which are never the lowest together in HSE06": {"HSE06": 2.41, "HISS": 2.82, "TASK": 1.96, "r²SCAN": 1.85}}, "passivated": {"+3/+2, which are never the lowest together in HSE06": {"HSE06": 1.74, "HISS": 1.84, "TASK": 0.94, "r²SCAN": 1.05}, "+3/+1": {"HSE06": 1.25, "HISS": 1.45, "TASK": 0.7, "r²SCAN": 0.71}, "+2/+1, which are never the lowest together in HSE06": {"HSE06": 0.77, "HISS": 1.07, "TASK": 0.46, "r²SCAN": 0.37}}}, "agreement_of_the_functionals": {"spread_of_the_binding_energy_at_mid-gap": "0.24 eV, or 4% of HSE06's binding energy", "all_give_the_reaction_with_the_elements_one_sign": true}, "bare_at_mid-gap_in_HSE06": [{"charge": "+1", "net_spin_moment_mu_B": 0, "atoms": [{"atom": "Si187", "bonds_angstrom": {"N251": 1.746, "N292": 1.754, "N258": 1.818, "Si226": 2.351}, "bond_angles_degrees": [103.5, 105.5, 109.4, 110.7, 113.0, 114.2], "iao_charge": 1.08, "iao_charge_in_the_clean_stack": 1.45}, {"atom": "Si192", "bonds_angstrom": {"N254": 1.72, "N251": 1.763, "N2": 1.769, "N244": 1.773}, "bond_angles_degrees": [85.9, 102.2, 112.1, 112.5, 113.9, 129.9], "iao_charge": 1.44, "iao_charge_in_the_clean_stack": 1.42}, {"atom": "Si188", "bonds_angstrom": {"N249": 1.67, "N259": 1.695, "N4": 1.752, "N7": 1.915}, "bond_angles_degrees": [95.2, 107.2, 108.6, 112.6, 115.9, 116.3], "iao_charge": 1.48, "iao_charge_in_the_clean_stack": 1.49}, {"atom": "Si226", "bonds_angstrom": {"N277": 1.696, "N179": 1.724, "N282": 1.8, "Si187": 2.351}, "bond_angles_degrees": [98.1, 100.9, 106.7, 114.5, 114.7, 122.5], "iao_charge": 1.14, "iao_charge_in_the_clean_stack": 1.49}, {"atom": "N251", "bonds_angstrom": {"Si187": 1.746, "Si192": 1.763, "Si221": 1.838}, "bond_angles_degrees": [87.9, 115.8, 128.8], "iao_charge": -1.06, "iao_charge_in_the_clean_stack": -1.05}], "distances_across_the_defect_angstrom": {"Si187–Si192": 2.97, "Si192–Si188": 4.92, "Si187–Si188": 4.97}, "new_bonds_angstrom": {"N7–Si188": 1.92, "Si187–Si226": 2.35, "Si192–N251": 1.76}, "broken_bonds_angstrom": {"Si226–N251": 3.36}, "largest_move_of_a_host_atom_angstrom": {"within 5 Å": 1.45, "beyond": 0.98}, "included_correction_for_periodic_images_eV": 0.1}], "passivated_in_HSE06": [{"charge": "+3", "net_spin_moment_mu_B": 0, "atoms": [{"atom": "H293", "bonds_angstrom": {"N5": 1.021}, "iao_charge": 0.3}, {"atom": "H294", "bonds_angstrom": {"N259": 1.022}, "iao_charge": 0.33}, {"atom": "Si187", "bonds_angstrom": {"N251": 1.744, "N292": 1.751, "N258": 1.794, "Si192": 2.386}, "bond_angles_degrees": [91.1, 92.9, 105.6, 107.5, 118.5, 142.3], "iao_charge": 1.12, "iao_charge_in_the_clean_stack": 1.45}, {"atom": "Si192", "bonds_angstrom": {"N254": 1.726, "N2": 1.771, "N244": 1.811, "Si187": 2.386}, "bond_angles_degrees": [93.8, 104.4, 104.9, 109.9, 110.6, 132.0], "iao_charge": 1.02, "iao_charge_in_the_clean_stack": 1.42}, {"atom": "Si188", "bonds_angstrom": {"N249": 1.647, "N4": 1.746, "N259": 1.808, "N7": 1.816}, "bond_angles_degrees": [99.0, 100.6, 105.9, 113.8, 116.1, 119.9], "iao_charge": 1.48, "iao_charge_in_the_clean_stack": 1.49}], "distances_across_the_defect_angstrom": {"Si187–Si192": 2.39, "Si187–Si188": 4.61, "Si192–Si188": 4.81}, "new_bonds_angstrom": {"N5–H293": 1.02, "N7–Si188": 1.82, "Si187–Si192": 2.39, "N259–H294": 1.02}, "largest_move_of_a_host_atom_angstrom": {"within 5 Å": 1.56, "beyond": 0.24}, "included_correction_for_periodic_images_eV": 0.95}, {"charge": "+2", "net_spin_moment_mu_B": 1, "atoms": [{"atom": "H293", "bonds_angstrom": {"N5": 1.022}, "iao_charge": 0.32}, {"atom": "H294", "bonds_angstrom": {"Si188": 1.484}, "iao_charge": -0.22}, {"atom": "Si187", "bonds_angstrom": {"N251": 1.711, "N292": 1.717, "N258": 1.763, "Si226": 2.625}, "bond_angles_degrees": [102.9, 103.8, 106.7, 106.8, 115.6, 119.4], "iao_charge": 1.22, "iao_charge_in_the_clean_stack": 1.45}, {"atom": "Si192", "bonds_angstrom": {"N254": 1.73, "N2": 1.771, "N244": 1.773, "N251": 1.797}, "bond_angles_degrees": [84.3, 102.7, 111.9, 113.2, 113.7, 130.3], "iao_charge": 1.43, "iao_charge_in_the_clean_stack": 1.42}, {"atom": "Si188", "bonds_angstrom": {"H294": 1.484, "N249": 1.688, "N259": 1.704, "N4": 1.713}, "bond_angles_degrees": [105.7, 106.2, 106.8, 110.7, 113.0, 113.8], "iao_charge": 1.34, "iao_charge_in_the_clean_stack": 1.49}, {"atom": "Si226", "bonds_angstrom": {"N277": 1.659, "N179": 1.7, "N282": 1.737, "Si187": 2.625}, "bond_angles_degrees": [88.3, 99.5, 107.2, 119.4, 120.0, 120.2], "iao_charge": 1.29, "iao_charge_in_the_clean_stack": 1.49}, {"atom": "N251", "bonds_angstrom": {"Si187": 1.711, "Si192": 1.797, "Si221": 1.856}, "bond_angles_degrees": [87.5, 112.8, 135.7], "iao_charge": -1.03, "iao_charge_in_the_clean_stack": -1.05}], "distances_across_the_defect_angstrom": {"Si187–Si192": 2.92, "Si192–Si188": 3.73, "Si187–Si188": 3.84}, "new_bonds_angstrom": {"N5–H293": 1.02, "Si188–H294": 1.48, "Si192–N251": 1.8}, "broken_bonds_angstrom": {"Si226–N251": 3.46}, "largest_move_of_a_host_atom_angstrom": {"within 5 Å": 1.33, "beyond": 1.01}, "hirshfeld_spins": {"Si187": 0.24, "Si226": 0.2, "N179": 0.11, "N277": 0.09}, "hyperfine_couplings_MHz": [{"atom": "Si187", "isotope": "Si-29", "isotropic": -222.5, "principal_values": [-281.1, -194.1, -192.3]}, {"atom": "Si226", "isotope": "Si-29", "isotropic": -112.5, "principal_values": [-151.8, -93.5, -92.1]}, {"atom": "N277", "isotope": "N-14", "isotropic": 22.8, "principal_values": [17.6, 17.8, 32.9]}, {"atom": "N179", "isotope": "N-14", "isotropic": 16.8, "principal_values": [10.1, 10.4, 30.0]}], "localised_orbitals": [{"eV": 1.64, "spin": "down", "filling": 0.0, "share_on_the_near_atoms": 0.41, "largest_shares": {"Si187": 0.24, "Si226": 0.2, "N179": 0.09, "N277": 0.08}}], "included_correction_for_periodic_images_eV": 0.4}, {"charge": "+1", "net_spin_moment_mu_B": 0, "atoms": [{"atom": "H293", "bonds_angstrom": {"N5": 1.022}, "iao_charge": 0.32}, {"atom": "H294", "bonds_angstrom": {"Si188": 1.478}, "iao_charge": -0.21}, {"atom": "Si187", "bonds_angstrom": {"N251": 1.747, "N292": 1.751, "N258": 1.824, "Si226": 2.34}, "bond_angles_degrees": [103.4, 105.1, 109.9, 111.2, 111.3, 115.3], "iao_charge": 1.07, "iao_charge_in_the_clean_stack": 1.45}, {"atom": "Si192", "bonds_angstrom": {"N254": 1.733, "N251": 1.77, "N244": 1.776, "N2": 1.783}, "bond_angles_degrees": [85.2, 102.3, 111.1, 112.7, 113.1, 131.4], "iao_charge": 1.42, "iao_charge_in_the_clean_stack": 1.42}, {"atom": "Si188", "bonds_angstrom": {"H294": 1.478, "N249": 1.687, "N259": 1.703, "N4": 1.718}, "bond_angles_degrees": [106.3, 106.4, 106.6, 111.0, 112.6, 113.4], "iao_charge": 1.33, "iao_charge_in_the_clean_stack": 1.49}, {"atom": "Si226", "bonds_angstrom": {"N277": 1.698, "N179": 1.724, "N282": 1.796, "Si187": 2.34}, "bond_angles_degrees": [98.3, 101.0, 106.1, 114.5, 115.1, 122.2], "iao_charge": 1.14, "iao_charge_in_the_clean_stack": 1.49}, {"atom": "N251", "bonds_angstrom": {"Si187": 1.747, "Si192": 1.77, "Si221": 1.833}, "bond_angles_degrees": [88.2, 115.1, 129.1], "iao_charge": -1.05, "iao_charge_in_the_clean_stack": -1.05}], "distances_across_the_defect_angstrom": {"Si187–Si192": 2.97, "Si192–Si188": 3.71, "Si187–Si188": 3.97}, "new_bonds_angstrom": {"N5–H293": 1.02, "Si187–Si226": 2.34, "Si188–H294": 1.48, "Si192–N251": 1.77}, "broken_bonds_angstrom": {"Si226–N251": 3.36}, "largest_move_of_a_host_atom_angstrom": {"within 5 Å": 1.36, "beyond": 0.79}, "included_correction_for_periodic_images_eV": 0.1, "near_atoms_angstrom": {"H294": [0.04, -0.83, -0.35], "Si188": [1.42, -1.06, 0.13], "N254": [-1.53, 1.11, -0.65], "Si192": [-2.21, -0.36, -0.06], "H293": [0.51, 2.05, 0.78], "Ga18": [-0.03, 0.27, 2.36], "N259": [2.38, 0.17, -0.54], "N4": [1.36, -0.99, 1.85], "N2": [-1.83, -0.29, 1.68], "N5": [0.54, 2.07, 1.8], "Si190": [-1.12, 1.07, -2.36], "N251": [-2.18, -2.01, -0.71], "N258": [-0.9, -0.56, -2.93], "N249": [1.88, -2.57, -0.46], "N250": [1.64, -1.22, -2.85], "Si187": [-1.51, -2.17, -2.31], "Si220": [1.51, -2.77, -2.13], "N244": [-3.96, -0.43, -0.38], "N292": [-0.11, -3.21, -2.44], "H168": [3.1, 2.71, -0.38], "Ga21": [-0.82, 3.36, 2.36], "Al23": [2.25, 2.57, 2.43], "Si221": [-3.92, -2.2, -0.16], "Si226": [-3.18, -2.8, -3.82], "N179": [-4.03, -1.31, -3.9], "N277": [-2.38, -3.23, -5.26], "N282": [-4.2, -4.26, -3.56]}}], "hydrogen's_vibrations_in_r²SCAN": {"charge": "+1", "stretches_with_only_that_bond's_atoms_moving_per_cm": [{"bond": "N5–H293", "length_angstrom": 1.025, "with_H": {"harmonic": 3387, "anharmonic_fundamental": 3235}, "with_D": {"harmonic": 2475, "anharmonic_fundamental": 2393}}, {"bond": "Si188–H294", "length_angstrom": 1.476, "with_H": {"harmonic": 2261, "anharmonic_fundamental": 2200}, "with_D": {"harmonic": 1627, "anharmonic_fundamental": 1595}}], "harmonic_modes_of_its_H_with_all_other_atoms_held_per_cm": [851, 881, 915, 961, 2234, 3281], "their_zero_point_energy_eV": {"H": 0.566, "D": 0.4}}, "higher_forms_with_the_passivant": {"charge +3": {"r²SCAN": [{"eV_higher": 0.08, "net_spin_moment_mu_B": 0, "new_bonds_angstrom": {"N5–H293": 1.02, "N7–Si188": 1.82, "Si187–Si192": 2.39, "N259–H294": 1.02}}, {"eV_higher": 0.33, "net_spin_moment_mu_B": 0, "new_bonds_angstrom": {"N4–H294": 1.02, "N5–H293": 1.02, "N7–Si188": 1.82, "Si187–Si192": 2.38, "Si188–N235": 2.05}, "broken_bonds_angstrom": {"N4–Si188": 3.2}}, {"eV_higher": 0.74, "net_spin_moment_mu_B": 0, "new_bonds_angstrom": {"N7–Si188": 1.91, "Si187–Si226": 2.32, "Si192–N251": 1.75, "N254–H293": 1.04, "N258–H294": 1.04}, "broken_bonds_angstrom": {"Si226–N251": 3.39}}, {"eV_higher": 0.99, "net_spin_moment_mu_B": 0, "new_bonds_angstrom": {"N7–Si188": 1.9, "Si187–Si192": 2.4, "N254–H293": 1.05, "N258–H294": 1.03}}, {"eV_higher": 1.26, "net_spin_moment_mu_B": 0, "new_bonds_angstrom": {"N7–Si188": 1.88, "Si187–Si192": 2.33, "N254–H294": 1.05, "N292–H293": 1.04}}, {"eV_higher": 1.58, "net_spin_moment_mu_B": 0, "new_bonds_angstrom": {"N7–Si188": 1.89, "Si187–Si226": 2.33, "Si192–N251": 1.78, "N258–H293": 1.05, "N292–H294": 1.04}, "broken_bonds_angstrom": {"Si226–N251": 3.43}}, {"eV_higher": 1.69, "net_spin_moment_mu_B": 0, "new_bonds_angstrom": {"N7–Si188": 1.83, "Si187–Si192": 2.41, "N249–H294": 1.04, "N258–H293": 1.03}}, {"eV_higher": 2.08, "net_spin_moment_mu_B": 0, "new_bonds_angstrom": {"N7–Si188": 1.82, "Si187–Si226": 2.33, "Si192–N251": 1.78, "N249–H294": 1.03, "N292–H293": 1.04}, "broken_bonds_angstrom": {"Si226–N251": 3.43}}, {"eV_higher": 2.21, "net_spin_moment_mu_B": 0, "new_bonds_angstrom": {"N7–Si188": 1.84, "Si187–Si192": 2.42, "N249–H293": 1.04, "N251–H294": 1.03}, "broken_bonds_angstrom": {"Si221–N251": 2.31}}]}, "charge +2": {"r²SCAN": [{"eV_higher": 1.36, "net_spin_moment_mu_B": 1, "new_bonds_angstrom": {"N5–H293": 1.02, "N7–Si188": 1.9, "Si187–H294": 1.56, "Si192–H294": 1.82}}]}, "charge +1": {"r²SCAN": [{"eV_higher": 0.63, "net_spin_moment_mu_B": 0, "new_bonds_angstrom": {"N5–H293": 1.02, "Si187–Si192": 2.37, "Si188–H294": 1.47}}, {"eV_higher": 0.72, "net_spin_moment_mu_B": 0, "new_bonds_angstrom": {"N5–H293": 1.02, "N171–Si187": 1.96, "Si187–Si226": 2.29, "Si188–H294": 1.49, "Si192–N251": 1.82}, "broken_bonds_angstrom": {"Si187–N258": 2.75, "Si226–N251": 3.41}}, {"eV_higher": 1.05, "net_spin_moment_mu_B": 0, "new_bonds_angstrom": {"Si187–Si226": 2.33, "Si188–H294": 1.49, "Si192–N251": 1.76, "N254–H293": 1.04}, "broken_bonds_angstrom": {"Si226–N251": 3.36}}, {"eV_higher": 1.63, "net_spin_moment_mu_B": 0, "new_bonds_angstrom": {"Si187–Si192": 2.37, "Si188–H294": 1.48, "N254–H293": 1.04}}, {"eV_higher": 1.89, "net_spin_moment_mu_B": 0, "new_bonds_angstrom": {"N5–H293": 1.02, "N7–Si188": 1.9, "Si187–Si192": 2.37, "Si192–H294": 1.48}, "broken_bonds_angstrom": {"Si192–N244": 3.17}}, {"eV_higher": 2.73, "net_spin_moment_mu_B": 0, "new_bonds_angstrom": {"N5–H293": 1.02, "Si187–Si192": 2.32, "N259–H294": 1.03}}, {"eV_higher": 2.91, "net_spin_moment_mu_B": 0, "new_bonds_angstrom": {"Si187–Si192": 2.34, "Si188–Si192": 2.41, "N249–H294": 1.03, "N254–H293": 1.04}, "broken_bonds_angstrom": {"Si192–N244": 3.17}}, {"eV_higher": 3.85, "net_spin_moment_mu_B": 0, "new_bonds_angstrom": {"Si187–Si192": 2.35, "Si188–Si192": 2.38, "N249–H293": 1.04, "N292–H294": 1.05}, "broken_bonds_angstrom": {"Si192–N244": 3.27}}, {"eV_higher": 3.93, "net_spin_moment_mu_B": 0, "new_bonds_angstrom": {"Si187–Si192": 2.41, "Si188–Si192": 2.38, "N258–H294": 1.03, "N292–H293": 1.04}, "broken_bonds_angstrom": {"Si192–N244": 3.39}}]}}, "charges_tried_and_not_held_with_the_passivant": {"r²SCAN": {"0": "an electron lay in the stack's own empty states, wholly or in part"}}, "run_times": ["r²SCAN relaxation in our DFT code, 41 runs (291 to 293 atoms): 58 to 775 s each on 16 vCPUs (AMD EPYC, AMD EPYC 9755, Intel Xeon, Intel Xeon 6975P-C).", "search of the defect's forms with the learned potential PET-MAD, 6 runs (291 to 293 atoms): 493 to 636 s each on 16 vCPUs (AMD EPYC, Intel Xeon).", "r²SCAN single point with a search for lower states in our DFT code, 7 runs (291 to 293 atoms): 137 to 356 s each on 16 vCPUs (AMD EPYC, Intel Xeon, Intel Xeon 6975P-C).", "r²SCAN rough single points on the proposed forms in our DFT code, 10 runs (291 to 293 atoms): 94 to 374 s each on 16 vCPUs (AMD EPYC, AMD EPYC 9755, Intel Xeon).", "relaxations with a learned potential, and not DFT, 22 runs (291 to 293 atoms): 4 to 21 s each on one shared H100.", "HSE06 relaxation in our DFT code, 5 runs (291 to 293 atoms): 342 to 608 s each on 16 vCPUs (AMD EPYC, AMD EPYC 9755, Intel Xeon, Intel Xeon 6975P-C).", "HSE06 single point with a search for lower states in our DFT code, 4 runs (291 to 292 atoms): 33 to 54 s each on one H200.", "HSE06 relaxation in our DFT code, 2 runs (291 to 293 atoms): 387 to 917 s each on 32 vCPUs (AMD EPYC, Intel Xeon).", "r²SCAN relaxation in our DFT code, 53 runs (291 to 293 atoms): 11 to 31 s each on one H100.", "r²SCAN single point with a search for lower states in our DFT code, 8 runs (291 to 293 atoms): 12 to 22 s each on one H100.", "HSE06 relaxation in our DFT code, 9 runs (291 to 293 atoms): 14 to 31 s each on one H100.", "HSE06 single point with a search for lower states in our DFT code, 5 runs (291 to 293 atoms): 35 to 48 s each on one H100.", "HISS single point with a search for lower states in our DFT code, 4 runs (291 to 293 atoms): 54 to 87 s each on one H100.", "HISS single point with a search for lower states in our DFT code, 3 runs (291 to 292 atoms): 49 to 61 s each on one H200.", "TASK single point with a search for lower states in our DFT code, 4 runs (291 to 293 atoms): 12 to 17 s each on one H100.", "TASK single point with a search for lower states in our DFT code, 3 runs (291 to 292 atoms): 134 to 213 s each on 16 vCPUs (AMD EPYC, Intel Xeon).", "r²SCAN displacements of hydrogen in our DFT code (293 atoms): 2,460 s on 16 vCPUs (Intel Xeon Platinum 8259CL).", "HSE06 single point with a search for lower states in our DFT code, 3 runs (293 atoms): 617 to 1,173 s each on 32 vCPUs (AMD EPYC, AMD EPYC 9755, Intel Xeon)."]}